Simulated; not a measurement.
{"formula": "Cu2MgSiTeSe3", "space_group": "Cm", "property": "shifts of the vibrations at Γ with pressure", "method": {"name": "harmonic modes at Γ, from force constants by perturbation theory in r²SCAN, in cells with 2% less and more volume, with the shape and atoms relaxed", "program": "The DFT code, with our own scripts for the modes and their slopes", "known_error": "In our tests on 14 insulators without moments, half of 62 measured slopes, all under 10 cm⁻¹ per GPa, were met within 0.4, and nine in ten within 1.1."}, "notes": ["A Grüneisen parameter is −d ln ν/d ln V, and a slope is that times the frequency over the bulk modulus, both at zero pressure and 0 K.", "In our tests, two codes' Grüneisen parameters differed by up to 0.15 for lines above 170 cm⁻¹, and mostly by up to 0.4 for those from 90 to 150, and none under 90 was compared. For a line near 90 cm⁻¹ that pressure softens fast, they were −5.9 and −4.4.", "Polar modes are taken at their transverse frequencies.", "The cell's angles change too, so the axes' changes needn't add up to the volume's.", "The values leave out spin–orbit coupling.", "The remaining notes are on the crystal's structure and ground state.", "r²SCAN puts Cu's and Ag's filled d levels too high, so such a compound's gap is typically 0.6 to 1.1 eV too narrow, and can close."], "values": {"highest_mode_slope_cm-1_per_GPa": 6.5, "highest_mode_gruneisen_parameter": 1.02, "least_gruneisen_parameter_of_modes_from_50_cm-1": -2.1, "modes": [{"frequency_cm-1": 57, "symmetry": "A′", "allowed_in": "Raman and infrared", "gruneisen_parameter": -2.1, "slope_cm-1_per_GPa": -1.9, "kinetic_energy_and_motion": "Te 32%, Cu 31%, Se 27%"}, {"frequency_cm-1": 61, "symmetry": "A″", "allowed_in": "Raman and infrared", "gruneisen_parameter": -1.8, "slope_cm-1_per_GPa": -1.7, "kinetic_energy_and_motion": "Se 53%, Cu 29%"}, {"frequency_cm-1": 68, "symmetry": "A″", "allowed_in": "Raman and infrared", "gruneisen_parameter": 0.2, "slope_cm-1_per_GPa": 0.3, "kinetic_energy_and_motion": "Cu 68%, Se 17%"}, {"frequency_cm-1": 94, "symmetry": "A′", "allowed_in": "Raman and infrared", "gruneisen_parameter": 0.5, "slope_cm-1_per_GPa": 0.7, "kinetic_energy_and_motion": "Cu 49%, Te 29%, Se 17%"}, {"frequency_cm-1": 96, "symmetry": "A″", "allowed_in": "Raman and infrared", "gruneisen_parameter": 0.6, "slope_cm-1_per_GPa": 0.9, "kinetic_energy_and_motion": "Cu 60%, Se 33%"}, {"frequency_cm-1": 110, "symmetry": "A′", "allowed_in": "Raman and infrared", "gruneisen_parameter": -0.3, "slope_cm-1_per_GPa": -0.6, "kinetic_energy_and_motion": "Se 48%, Mg 24%, Te 17%"}, {"frequency_cm-1": 143, "symmetry": "A′", "allowed_in": "Raman and infrared", "gruneisen_parameter": 2.2, "slope_cm-1_per_GPa": 5.1, "kinetic_energy_and_motion": "Cu 74%, Se 16%"}, {"frequency_cm-1": 159, "symmetry": "A′", "allowed_in": "Raman and infrared", "gruneisen_parameter": 1.8, "slope_cm-1_per_GPa": 4.5, "kinetic_energy_and_motion": "Cu 37%, Se 35%, Te 27%"}, {"frequency_cm-1": 160, "symmetry": "A″", "allowed_in": "Raman and infrared", "gruneisen_parameter": 1.7, "slope_cm-1_per_GPa": 4.3, "kinetic_energy_and_motion": "Se 55%, Te 35%"}, {"frequency_cm-1": 167, "symmetry": "A″", "allowed_in": "Raman and infrared", "gruneisen_parameter": 2.4, "slope_cm-1_per_GPa": 6.4, "kinetic_energy_and_motion": "Se 50%, Cu 46%; stretches Cu–Se"}, {"frequency_cm-1": 168, "symmetry": "A′", "allowed_in": "Raman and infrared", "gruneisen_parameter": 1.7, "slope_cm-1_per_GPa": 4.7, "kinetic_energy_and_motion": "Se 72%, Cu 21%"}, {"frequency_cm-1": 180, "symmetry": "A″", "allowed_in": "Raman and infrared", "gruneisen_parameter": 2.03, "slope_cm-1_per_GPa": 5.9, "kinetic_energy_and_motion": "Se 42%, Cu 38%, Te 19%; stretches Cu–Se"}, {"frequency_cm-1": 186, "symmetry": "A′", "allowed_in": "Raman and infrared", "gruneisen_parameter": 2.6, "slope_cm-1_per_GPa": 7.8, "kinetic_energy_and_motion": "Se 56%, Cu 35%; stretches Cu–Se"}, {"frequency_cm-1": 197, "symmetry": "A″", "allowed_in": "Raman and infrared", "gruneisen_parameter": 2.22, "slope_cm-1_per_GPa": 7.1, "kinetic_energy_and_motion": "Se 71%, Cu 26%; stretches Cu–Se"}, {"frequency_cm-1": 197, "symmetry": "A′", "allowed_in": "Raman and infrared", "gruneisen_parameter": 1.35, "slope_cm-1_per_GPa": 4.3, "kinetic_energy_and_motion": "Se 84%"}, {"frequency_cm-1": 246, "symmetry": "A′", "allowed_in": "Raman and infrared", "gruneisen_parameter": 1.47, "slope_cm-1_per_GPa": 5.9, "kinetic_energy_and_motion": "Mg 78%"}, {"frequency_cm-1": 260, "symmetry": "A″", "allowed_in": "Raman and infrared", "gruneisen_parameter": 2.31, "slope_cm-1_per_GPa": 9.7, "kinetic_energy_and_motion": "Mg 80%, Se 20%"}, {"frequency_cm-1": 272, "symmetry": "A′", "allowed_in": "Raman and infrared", "gruneisen_parameter": 1.76, "slope_cm-1_per_GPa": 7.7, "kinetic_energy_and_motion": "Mg 70%, Se 29%"}, {"frequency_cm-1": 366, "symmetry": "A″", "allowed_in": "Raman and infrared", "gruneisen_parameter": 1.08, "slope_cm-1_per_GPa": 6.4, "kinetic_energy_and_motion": "Si 82%, Se 17%; stretches Si–Se"}, {"frequency_cm-1": 367, "symmetry": "A′", "allowed_in": "Raman and infrared", "gruneisen_parameter": 1.09, "slope_cm-1_per_GPa": 6.5, "kinetic_energy_and_motion": "Si 86%"}, {"frequency_cm-1": 394, "symmetry": "A′", "allowed_in": "Raman and infrared", "gruneisen_parameter": 1.02, "slope_cm-1_per_GPa": 6.5, "kinetic_energy_and_motion": "Si 83%; stretches Si–Se"}], "bulk_modulus_GPa": 62, "percent_change_of_axes_for_1_percent_of_volume": {"a": 0.31, "b": 0.28, "c": 0.38}}, "structure": {"cell": {"a": 8.221, "b": 8.182, "c": 6.846, "beta": 125.95}, "sites": [["Cu", "4b", 0, 0.2374, 0], ["Mg", "2a", 0.4959, 0, 0.4671], ["Si", "2a", 0.9797, 0, 0.4823], ["Te", "2a", 0.3571, 0, 0.7535], ["Se", "2a", 0.885, 0, 0.7397], ["Se", "4b", 0.3611, 0.2746, 0.2292]], "relaxed_in": "r²SCAN", "starting_structure": "a calculated one from the Open Quantum Materials Database"}, "ground_state": {"method": "r²SCAN", "program": "dft", "energy_above_hull_meV_per_atom": 49, "magnetic_order": "none"}, "notes_on_the_results": {"notes": ["A separate calculation of its harmonic spectrum, by frozen waves, found no imaginary mode at its own wavevectors."]}, "run_times": {"this_property": ["r²SCAN relaxation in a fixed cell, 7 runs (8 atoms, 200 k-points): from 13 s (1 step) to 32 s (5 steps) on 16 vCPUs (AMD EPYC), summing to 2.8 min.", "r²SCAN DFPT Γ-point phonons with their ground state, 4 runs (8 atoms): from 29 s (128 k-points) to 1.8 min (504 k-points) on 16 vCPUs (AMD EPYC), summing to 4.5 min.", "Together these used 1.9 vCPU-hours."]}}